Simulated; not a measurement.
{"material": "amorphous Si₀.₉Al₀.₁O₁.₉₅ on GaSb", "family": "amorphous insulators on silicon, germanium and other cubic channels", "design": {"channel": "GaSb", "host": "Si", "guest": "Al", "share": 0.1, "nitrogen": 0}, "what": "one periodic stack of amorphous Si₀.₉Al₀.₁O₁.₉₅ and GaSb(001), with two interfaces", "formula": "Al6Ga48O129Sb40Si54", "method": "A stack is periodic, with two abrupt interfaces on GaSb(001), and has no native oxide, interlayer, hydrogen or fixed charge. Both of the channel's faces end in Ga. The insulator has just enough extra anions to take the electrons of the faces' cut bonds. The insulator was melted and quenched between the faces by the learned potential PET-MAD, with every mass set to 25 u, under restraints that keep the channel whole, its back bonds free of anions, the anions apart and the film unpolarised. Then r²SCAN relaxed it for up to about eight steps at one k-point, with the channel's inner planes held, and lined up the two sides by the potentials at their atoms. The insulator's edges are medians over 6 cells of the glass alone, which PET-MAD quenched and r²SCAN relaxed. They are from PBE0 with 1/ε∞ of exact exchange, in one snapshot of PET-MAD's zero-point and 300 K vibrations. The channel's edges are HSE06's at r²SCAN's lattice, with the valence edge raised as spin–orbit coupling raises r²SCAN's. The code is our DFT code, but for the channel's lattice and spin–orbit shift and the glass's ε∞, which are VASP's.", "check_against_measurements": {"summary": "This method failed its check, against internal photoemission from one group on 12 channels and photoemission from seven groups on silicon. Between channels, a change in the insulator's conduction edge over the channel's valence edge was 0.68 eV off (root mean square), where 0.5 was allowed and predicting no change gives 0.70. A change of insulator was 0.69 eV off for electrons, against 0.64, and 0.87 for holes, against 0.92. Without silica, both were about twice as far off as predicting no change. Against internal photoemission, the conduction edges of insulators other than silica lay 0.5 eV too low on silicon, on average, and 0.5 eV too high on germanium. Barriers for holes were 0.7 eV too high on average, and Al₂O₃'s and HfO₂'s on silicon 0.9 to 2.3 eV too high. Nine of the alloy channels weren't compared, SiGe among them. The channel's gap, which the barrier for electrons subtracts, is unchecked, as are the density, the permittivity and the bonds.", "properties": {}}, "caveats": ["The potential feels no long-range field, and it sets where the ions near the interface end up, and so the interface's dipole. Melting eight pairs again in r²SCAN moved their mean barriers by up to 0.7 eV, and the standard errors leave that out.", "A stack has a gap if r²SCAN gives it over 0.3 eV at its one k-point. The others are averaged in, and the mean is unsound if they are the majority.", "By our own rule, a cell is partly crystallised if its cations' strongest Bragg peak is over half a perfect crystal's. Glassy ones have 0.15 to 0.4 of it, and some lie between.", "The hybrid's gaps of these glasses can miss those of real films by about 2 eV either way. Silica's is 9.9 eV against a measured 8.9 (Afanas'ev and Stesmans, 2000)."], "this_stack": {"electron_barrier_ev": 4.526, "hole_barrier_ev": 4.273, "r2scan_gap_at_one_k_point_ev": 0.864}, "mean_of_all_stacks": {"electron_barrier_ev": 4.138, "hole_barrier_ev": 4.665, "percent_with_a_gap": 60.0}, "partly_crystallised": false, "strongest_bragg_peak_of_the_cations": 0.15, "mean_atom_of_the_channel_faces": {"bonds_to_insulator_anions": 1.938, "bonds_to_insulator_cations": 0.062, "bonds_along_the_face": 0.0, "share_with_under_four_bonds": 0.25}, "largest_force_left_ev_angstrom": 0.07, "quench_ps": 13.8, "structure_from_learned_potential": {"lattice_angstrom": [[12.272, 0.0, 0.0], [0.0, 12.272, 0.0], [0.0, 0.0, 34.946]], "sites_fractional": [["Ga", 0.0054, 0.0277, 0.4555], ["Ga", 0.2872, 0.2593, 0.4238], ["Ga", 0.0067, 0.5137, 0.4448], ["Ga", 0.1947, 0.7346, 0.4321], ["Ga", 0.4855, 0.9392, 0.4694], ["Ga", 0.7585, 0.2462, 0.437], ["Ga", 0.529, 0.531, 0.4397], ["Ga", 0.7343, 0.741, 0.4217], ["Sb", 0.1257, 0.3826, 0.3976], ["Sb", 0.3892, 0.096, 0.3964], ["Sb", 0.1028, 0.8885, 0.3921], ["Sb", 0.3699, 0.6297, 0.3994], ["Sb", 0.6254, 0.3777, 0.3961], ["Sb", 0.8939, 0.1263, 0.3972], ["Sb", 0.6064, 0.9002, 0.399], ["Sb", 0.8817, 0.6141, 0.3918], ["Ga", 0.0042, 0.2539, 0.3517], ["Ga", 0.2483, 0.9956, 0.3514], ["Ga", 0.0016, 0.7506, 0.3494], ["Ga", 0.2531, 0.5034, 0.3521], ["Ga", 0.4959, 0.2451, 0.3535], ["Ga", 0.755, 0.008, 0.3537], ["Ga", 0.4976, 0.7559, 0.3537], ["Ga", 0.7461, 0.4939, 0.3501], ["Sb", 0.125, 0.125, 0.3073], ["Sb", 0.375, 0.375, 0.3073], ["Sb", 0.125, 0.625, 0.3073], ["Sb", 0.375, 0.875, 0.3073], ["Sb", 0.625, 0.125, 0.3073], ["Sb", 0.875, 0.375, 0.3073], ["Sb", 0.625, 0.625, 0.3073], ["Sb", 0.875, 0.875, 0.3073], ["Ga", 0.0, 0.0, 0.2634], ["Ga", 0.25, 0.25, 0.2634], ["Ga", 0.0, 0.5, 0.2634], ["Ga", 0.25, 0.75, 0.2634], ["Ga", 0.5, 0.0, 0.2634], ["Ga", 0.75, 0.25, 0.2634], ["Ga", 0.5, 0.5, 0.2634], ["Ga", 0.75, 0.75, 0.2634], ["Sb", 0.125, 0.375, 0.2195], ["Sb", 0.375, 0.125, 0.2195], ["Sb", 0.125, 0.875, 0.2195], ["Sb", 0.375, 0.625, 0.2195], ["Sb", 0.625, 0.375, 0.2195], ["Sb", 0.875, 0.125, 0.2195], ["Sb", 0.625, 0.875, 0.2195], ["Sb", 0.875, 0.625, 0.2195], ["Ga", 0.0, 0.25, 0.1756], ["Ga", 0.25, 0.0, 0.1756], ["Ga", 0.0, 0.75, 0.1756], ["Ga", 0.25, 0.5, 0.1756], ["Ga", 0.5, 0.25, 0.1756], ["Ga", 0.75, 0.0, 0.1756], ["Ga", 0.5, 0.75, 0.1756], ["Ga", 0.75, 0.5, 0.1756], ["Sb", 0.125, 0.125, 0.1317], ["Sb", 0.375, 0.375, 0.1317], ["Sb", 0.125, 0.625, 0.1317], ["Sb", 0.375, 0.875, 0.1317], ["Sb", 0.625, 0.125, 0.1317], ["Sb", 0.875, 0.375, 0.1317], ["Sb", 0.625, 0.625, 0.1317], ["Sb", 0.875, 0.875, 0.1317], ["Ga", 0.998, 0.996, 0.0867], ["Ga", 0.243, 0.2519, 0.0878], ["Ga", 0.9972, 0.5007, 0.0889], ["Ga", 0.2511, 0.7434, 0.0886], ["Ga", 0.501, 0.004, 0.0879], ["Ga", 0.7563, 0.2391, 0.0874], ["Ga", 0.5055, 0.4966, 0.0896], ["Ga", 0.751, 0.7507, 0.0875], ["Sb", 0.1112, 0.3764, 0.0437], ["Sb", 0.3677, 0.1252, 0.0453], ["Sb", 0.1145, 0.8451, 0.0432], ["Sb", 0.3801, 0.6197, 0.0453], ["Sb", 0.608, 0.3579, 0.0455], ["Sb", 0.901, 0.1415, 0.0428], ["Sb", 0.635, 0.8863, 0.0431], ["Sb", 0.8729, 0.6197, 0.044], ["Ga", 0.9963, 0.3352, 0.9788], ["Ga", 0.2611, 0.9647, 0.0108], ["Ga", 0.9921, 0.7222, 0.99], ["Ga", 0.2479, 0.4975, 0.0031], ["Ga", 0.438, 0.2853, 0.9998], ["Ga", 0.778, 0.0108, 0.0049], ["Ga", 0.472, 0.7863, 0.0108], ["Ga", 0.7195, 0.5061, 0.0108], ["O", 0.9925, 0.7636, 0.6903], ["O", 0.2952, 0.5282, 0.7112], ["Al", 0.5773, 0.0201, 0.7407], ["O", 0.7079, 0.3327, 0.8603], ["Si", 0.168, 0.581, 0.5747], ["O", 0.5465, 0.7671, 0.6983], ["O", 0.1084, 0.4614, 0.5697], ["O", 0.9986, 0.9238, 0.9303], ["O", 0.7417, 0.3785, 0.9396], ["O", 0.9188, 0.9044, 0.4595], ["O", 0.9176, 0.3472, 0.8361], ["Si", 0.3957, 0.3061, 0.5712], ["O", 0.1684, 0.0257, 0.9771], ["O", 0.7373, 0.5221, 0.8303], ["O", 0.4568, 0.1089, 0.7658], ["O", 0.6254, 0.7941, 0.58], ["Si", 0.5971, 0.9167, 0.5948], ["Si", 0.5592, 0.149, 0.9385], ["O", 0.4237, 0.0138, 0.8386], ["O", 0.5588, 0.2765, 0.4998], ["O", 0.7062, 0.9901, 0.5877], ["Si", 0.2346, 0.4361, 0.8681], ["O", 0.1891, 0.9424, 0.5399], ["Si", 0.7045, 0.3315, 0.6479], ["Si", 0.7788, 0.0335, 0.5518], ["Si", 0.4096, 0.5411, 0.5996], ["O", 0.2597, 0.9851, 0.769], ["O", 0.1515, 0.0125, 0.4684], ["Si", 0.5017, 0.6795, 0.7294], ["O", 0.8044, 0.4469, 0.5401], ["Si", 0.2802, 0.1758, 0.6284], ["O", 0.866, 0.8576, 0.7438], ["O", 0.5789, 0.295, 0.6447], ["Si", 0.2475, 0.8284, 0.6738], ["O", 0.8225, 0.8561, 0.8951], ["O", 0.6781, 0.0597, 0.7735], ["O", 0.4786, 0.8742, 0.9106], ["O", 0.3224, 0.0938, 0.5383], ["O", 0.0757, 0.5504, 0.6894], ["O", 0.329, 0.4365, 0.8361], ["Si", 0.8161, 0.8043, 0.7823], ["Al", 0.8278, 0.5459, 0.7935], ["Si", 0.2158, 0.0757, 0.9381], ["Si", 0.4266, 0.3559, 0.8224], ["Si", 0.7444, 0.1673, 0.699], ["Al", 0.0833, 0.6489, 0.7976], ["O", 0.4054, 0.3787, 0.6769], ["O", 0.279, 0.352, 0.9005], ["O", 0.8136, 0.9239, 0.5276], ["O", 0.6242, 0.5045, 0.8936], ["Si", 0.9995, 0.445, 0.8459], ["O", 0.9411, 0.0138, 0.8661], ["O", 0.7384, 0.384, 0.6081], ["O", 0.8108, 0.6762, 0.781], ["O", 0.7018, 0.121, 0.529], ["Si", 0.1719, 0.99, 0.7342], ["Si", 0.8213, 0.2706, 0.8522], ["Si", 0.6215, 0.6649, 0.5718], ["O", 0.7648, 0.7686, 0.4795], ["O", 0.6781, 0.0622, 0.703], ["O", 0.0571, 0.3901, 0.6416], ["O", 0.5596, 0.8328, 0.4955], ["Si", 0.0806, 0.7129, 0.5029], ["O", 0.5053, 0.6188, 0.5847], ["O", 0.1245, 0.4043, 0.8453], ["O", 0.0659, 0.9187, 0.7413], ["O", 0.5187, 0.0374, 0.9614], ["O", 0.5364, 0.4215, 0.8316], ["O", 0.489, 0.9738, 0.7044], ["Si", 0.0462, 0.9826, 0.8916], ["Si", 0.9879, 0.8132, 0.7326], ["O", 0.5144, 0.2345, 0.7129], ["Si", 0.704, 0.0919, 0.8159], ["O", 0.2087, 0.7245, 0.7047], ["Si", 0.7049, 0.5039, 0.9295], ["O", 0.6938, 0.8507, 0.7868], ["O", 0.9612, 0.7615, 0.5124], ["O", 0.2884, 0.2699, 0.5952], ["O", 0.306, 0.2263, 0.7274], ["O", 0.6206, 0.6563, 0.4511], ["O", 0.4086, 0.2382, 0.8441], ["O", 0.5024, 0.2556, 0.9555], ["O", 0.9608, 0.4595, 0.4893], ["Si", 0.493, 0.8725, 0.6763], ["Si", 0.8727, 0.8841, 0.9368], ["O", 0.1715, 0.8015, 0.486], ["Si", 0.1915, 0.7915, 0.8651], ["O", 0.9377, 0.4701, 0.9685], ["Si", 0.402, 0.5071, 0.6859], ["Si", 0.6511, 0.4495, 0.8516], ["Si", 0.7918, 0.4832, 0.584], ["O", 0.6622, 0.1378, 0.4542], ["O", 0.9099, 0.506, 0.6027], ["O", 0.3839, 0.3252, 0.4541], ["O", 0.536, 0.7986, 0.8366], ["O", 0.1944, 0.1996, 0.6615], ["O", 0.3772, 0.7019, 0.7433], ["O", 0.8146, 0.5777, 0.9221], ["O", 0.2975, 0.5751, 0.5777], ["Si", 0.4532, 0.3562, 0.4916], ["O", 0.5649, 0.905, 0.6388], ["O", 0.1015, 0.1369, 0.5531], ["O", 0.6498, 0.5519, 0.9685], ["O", 0.4006, 0.176, 0.6489], ["O", 0.978, 0.4814, 0.8901], ["O", 0.2717, 0.1913, 0.9486], ["O", 0.228, 0.9443, 0.6948], ["Si", 0.8679, 0.846, 0.4957], ["O", 0.2204, 0.6003, 0.967], ["O", 0.9598, 0.115, 0.4941], ["O", 0.1188, 0.3447, 0.9496], ["O", 0.8775, 0.8496, 0.8213], ["Si", 0.5732, 0.8069, 0.7932], ["O", 0.3211, 0.3767, 0.9779], ["O", 0.9312, 0.3915, 0.7016], ["O", 0.1682, 0.785, 0.6412], ["Si", 0.2078, 0.0611, 0.5603], ["O", 0.7253, 0.4074, 0.6853], ["O", 0.5106, 0.122, 0.8969], ["Si", 0.0523, 0.4231, 0.6877], ["O", 0.3919, 0.5648, 0.6443], ["O", 0.7328, 0.9956, 0.8466], ["O", 0.3705, 0.342, 0.5278], ["O", 0.2429, 0.0656, 0.6054], ["O", 0.8043, 0.1776, 0.8207], ["O", 0.8513, 0.2294, 0.8955], ["O", 0.8024, 0.4515, 0.7578], ["O", 0.7189, 0.5925, 0.5902], ["O", 0.4785, 0.1987, 0.5691], ["O", 0.1288, 0.3383, 0.7116], ["Si", 0.6361, 0.7296, 0.4905], ["O", 0.5104, 0.0705, 0.5044], ["O", 0.4274, 0.3254, 0.7772], ["O", 0.3746, 0.8287, 0.662], ["O", 0.1978, 0.6045, 0.7725], ["Si", 0.9383, 0.5375, 0.9288], ["Si", 0.6164, 0.1583, 0.4961], ["Si", 0.4733, 0.2687, 0.67], ["Si", 0.4506, 0.0826, 0.5483], ["Si", 0.8792, 0.3745, 0.5103], ["O", 0.7885, 0.2499, 0.7304], ["Si", 0.2441, 0.3177, 0.9428], ["O", 0.3442, 0.9174, 0.4819], ["O", 0.09, 0.6368, 0.4636], ["O", 0.3128, 0.8186, 0.8519], ["O", 0.8836, 0.2425, 0.9688], ["Al", 0.3893, 0.9932, 0.7865], ["O", 0.4435, 0.4144, 0.5921], ["O", 0.1212, 0.0851, 0.9063], ["O", 0.1311, 0.6613, 0.5408], ["O", 0.9493, 0.2889, 0.5371], ["O", 0.0171, 0.7262, 0.7653], ["O", 0.3196, 0.0027, 0.9251], ["O", 0.5049, 0.5584, 0.7094], ["O", 0.8771, 0.7855, 0.9676], ["O", 0.0321, 0.6352, 0.9377], ["Si", 0.8132, 0.3826, 0.7203], ["O", 0.8005, 0.314, 0.4807], ["Si", 0.4231, 0.2257, 0.7472], ["O", 0.496, 0.979, 0.572], ["Si", 0.264, 0.6372, 0.7356], ["Al", 0.4396, 0.8687, 0.8621], ["O", 0.6375, 0.6501, 0.5262], ["O", 0.7681, 0.2151, 0.6571], ["O", 0.1252, 0.7037, 0.8409], ["O", 0.5956, 0.1524, 0.8315], ["O", 0.7979, 0.977, 0.9565], ["Si", 0.1689, 0.6291, 0.9259], ["O", 0.2055, 0.5435, 0.8935], ["O", 0.8894, 0.0957, 0.5645], ["O", 0.6901, 0.1688, 0.9425], ["Si", 0.8422, 0.9274, 0.8558], ["Si", 0.187, 0.2208, 0.7074], ["O", 0.3849, 0.8845, 0.9827], ["Al", 0.0924, 0.6836, 0.6686], ["O", 0.5666, 0.6929, 0.7692], ["O", 0.4959, 0.4795, 0.487], ["Si", 0.0355, 0.4772, 0.6087], ["Si", 0.2191, 0.9287, 0.4942], ["O", 0.1978, 0.7482, 0.9107], ["O", 0.977, 0.54, 0.8135], ["O", 0.5012, 0.9082, 0.7739], ["Si", 0.791, 0.2551, 0.9357], ["O", 0.0991, 0.5991, 0.6163], ["Si", 0.4301, 0.9508, 0.9427], ["Si", 0.4825, 0.1314, 0.8521], ["O", 0.1307, 0.1164, 0.7271], ["O", 0.1245, 0.9048, 0.8678], ["Si", 0.9777, 0.1591, 0.5365]]}, "structure_after_r2scan": {"lattice_angstrom": [[12.272, 0.0, 0.0], [0.0, 12.272, 0.0], [0.0, 0.0, 34.946]], "sites_fractional": [["Ga", 0.01, 0.0339, 0.453], ["Ga", 0.2906, 0.2644, 0.4245], ["Ga", 0.0138, 0.5179, 0.4444], ["Ga", 0.2002, 0.7394, 0.4309], ["Ga", 0.4905, 0.9461, 0.4657], ["Ga", 0.761, 0.2546, 0.4361], ["Ga", 0.533, 0.5359, 0.4388], ["Ga", 0.7419, 0.7421, 0.4204], ["Sb", 0.1298, 0.3847, 0.3981], ["Sb", 0.3887, 0.0997, 0.397], ["Sb", 0.1057, 0.8893, 0.3908], ["Sb", 0.3728, 0.6336, 0.3997], ["Sb", 0.6262, 0.3812, 0.3956], ["Sb", 0.8949, 0.1338, 0.397], ["Sb", 0.6163, 0.8984, 0.3975], ["Sb", 0.8852, 0.6141, 0.3916], ["Ga", 0.0069, 0.2569, 0.3512], ["Ga", 0.251, 0.9981, 0.3508], ["Ga", 0.0024, 0.7508, 0.3488], ["Ga", 0.2559, 0.5062, 0.3521], ["Ga", 0.4973, 0.2467, 0.3534], ["Ga", 0.7597, 0.0124, 0.3533], ["Ga", 0.4998, 0.7582, 0.3533], ["Ga", 0.7477, 0.4954, 0.3497], ["Sb", 0.125, 0.125, 0.3073], ["Sb", 0.375, 0.375, 0.3073], ["Sb", 0.125, 0.625, 0.3073], ["Sb", 0.375, 0.875, 0.3073], ["Sb", 0.625, 0.125, 0.3073], ["Sb", 0.875, 0.375, 0.3073], ["Sb", 0.625, 0.625, 0.3073], ["Sb", 0.875, 0.875, 0.3073], ["Ga", 0.0, 0.0, 0.2634], ["Ga", 0.25, 0.25, 0.2634], ["Ga", 0.0, 0.5, 0.2634], ["Ga", 0.25, 0.75, 0.2634], ["Ga", 0.5, 0.0, 0.2634], ["Ga", 0.75, 0.25, 0.2634], ["Ga", 0.5, 0.5, 0.2634], ["Ga", 0.75, 0.75, 0.2634], ["Sb", 0.125, 0.375, 0.2195], ["Sb", 0.375, 0.125, 0.2195], ["Sb", 0.125, 0.875, 0.2195], ["Sb", 0.375, 0.625, 0.2195], ["Sb", 0.625, 0.375, 0.2195], ["Sb", 0.875, 0.125, 0.2195], ["Sb", 0.625, 0.875, 0.2195], ["Sb", 0.875, 0.625, 0.2195], ["Ga", 0.0, 0.25, 0.1756], ["Ga", 0.25, 0.0, 0.1756], ["Ga", 0.0, 0.75, 0.1756], ["Ga", 0.25, 0.5, 0.1756], ["Ga", 0.5, 0.25, 0.1756], ["Ga", 0.75, 0.0, 0.1756], ["Ga", 0.5, 0.75, 0.1756], ["Ga", 0.75, 0.5, 0.1756], ["Sb", 0.125, 0.125, 0.1317], ["Sb", 0.375, 0.375, 0.1317], ["Sb", 0.125, 0.625, 0.1317], ["Sb", 0.375, 0.875, 0.1317], ["Sb", 0.625, 0.125, 0.1317], ["Sb", 0.875, 0.375, 0.1317], ["Sb", 0.625, 0.625, 0.1317], ["Sb", 0.875, 0.875, 0.1317], ["Ga", 0.9962, 0.9973, 0.0861], ["Ga", 0.2436, 0.2518, 0.0872], ["Ga", 0.9977, 0.5014, 0.0887], ["Ga", 0.2508, 0.7441, 0.0883], ["Ga", 0.5011, 0.0055, 0.0868], ["Ga", 0.7554, 0.2401, 0.0873], ["Ga", 0.5057, 0.4977, 0.089], ["Ga", 0.7497, 0.7537, 0.0867], ["Sb", 0.1147, 0.3801, 0.0427], ["Sb", 0.369, 0.1286, 0.0433], ["Sb", 0.1151, 0.8471, 0.0422], ["Sb", 0.3833, 0.6248, 0.0445], ["Sb", 0.6095, 0.36, 0.0438], ["Sb", 0.9041, 0.1485, 0.0426], ["Sb", 0.6397, 0.8937, 0.0404], ["Sb", 0.875, 0.6231, 0.0431], ["Ga", 0.0018, 0.3466, 0.9775], ["Ga", 0.2601, 0.9687, 0.0096], ["Ga", 0.9933, 0.7271, 0.9894], ["Ga", 0.2524, 0.5033, 0.0021], ["Ga", 0.4422, 0.2897, 0.9978], ["Ga", 0.7803, 0.026, 0.0009], ["Ga", 0.474, 0.7931, 0.01], ["Ga", 0.7239, 0.508, 0.0095], ["O", 0.0005, 0.7744, 0.6896], ["O", 0.3006, 0.5346, 0.7069], ["Al", 0.5847, 0.025, 0.7386], ["O", 0.7148, 0.3408, 0.8567], ["Si", 0.1741, 0.589, 0.5732], ["O", 0.5521, 0.772, 0.6976], ["O", 0.1137, 0.4702, 0.5682], ["O", 0.0071, 0.9192, 0.9261], ["O", 0.7482, 0.383, 0.9361], ["O", 0.9199, 0.9127, 0.4572], ["O", 0.9251, 0.3518, 0.8355], ["Si", 0.404, 0.3122, 0.569], ["O", 0.1691, 0.0181, 0.9733], ["O", 0.7432, 0.5323, 0.8278], ["O", 0.4648, 0.1145, 0.7637], ["O", 0.6335, 0.8015, 0.5774], ["Si", 0.6045, 0.9224, 0.5936], ["Si", 0.5664, 0.1536, 0.938], ["O", 0.4336, 0.0207, 0.8375], ["O", 0.5672, 0.2825, 0.4974], ["O", 0.7131, 0.9965, 0.5864], ["Si", 0.2411, 0.4388, 0.8676], ["O", 0.1958, 0.9504, 0.5378], ["Si", 0.7126, 0.3347, 0.6472], ["Si", 0.7858, 0.0397, 0.5506], ["Si", 0.4173, 0.5486, 0.5968], ["O", 0.2688, 0.9934, 0.7678], ["O", 0.1572, 0.0184, 0.4657], ["Si", 0.5069, 0.6839, 0.7285], ["O", 0.8107, 0.4518, 0.5396], ["Si", 0.2891, 0.1831, 0.627], ["O", 0.8756, 0.865, 0.7432], ["O", 0.5873, 0.2988, 0.6426], ["Si", 0.2544, 0.8352, 0.6727], ["O", 0.8248, 0.8611, 0.8934], ["O", 0.6873, 0.0648, 0.7704], ["O", 0.4828, 0.8821, 0.9098], ["O", 0.3305, 0.0998, 0.5367], ["O", 0.0789, 0.5587, 0.6875], ["O", 0.3359, 0.4397, 0.8357], ["Si", 0.8222, 0.8048, 0.7798], ["Al", 0.836, 0.5498, 0.7914], ["Si", 0.217, 0.0792, 0.9366], ["Si", 0.4352, 0.3616, 0.8217], ["Si", 0.7559, 0.1672, 0.697], ["Al", 0.0915, 0.6512, 0.7958], ["O", 0.4144, 0.3851, 0.6737], ["O", 0.2817, 0.3504, 0.8993], ["O", 0.8181, 0.9304, 0.5258], ["O", 0.6309, 0.5113, 0.8916], ["Si", 0.0059, 0.4507, 0.8449], ["O", 0.9495, 0.011, 0.8622], ["O", 0.748, 0.3908, 0.608], ["O", 0.8196, 0.677, 0.7746], ["O", 0.7098, 0.1274, 0.5274], ["Si", 0.1812, 0.9989, 0.7331], ["Si", 0.8266, 0.2751, 0.8503], ["Si", 0.6283, 0.6722, 0.5697], ["O", 0.7698, 0.7754, 0.4772], ["O", 0.6862, 0.0638, 0.7], ["O", 0.0657, 0.3986, 0.6399], ["O", 0.5631, 0.8384, 0.4918], ["Si", 0.0861, 0.7201, 0.5012], ["O", 0.5102, 0.6279, 0.581], ["O", 0.1309, 0.4104, 0.8441], ["O", 0.0734, 0.9298, 0.7399], ["O", 0.5253, 0.0427, 0.9607], ["O", 0.5437, 0.4308, 0.8292], ["O", 0.4959, 0.9799, 0.7024], ["Si", 0.0544, 0.9808, 0.8881], ["Si", 0.9977, 0.8225, 0.7322], ["O", 0.523, 0.2423, 0.7114], ["Si", 0.7137, 0.0967, 0.8129], ["O", 0.2146, 0.7306, 0.703], ["Si", 0.7115, 0.5096, 0.9276], ["O", 0.7001, 0.8523, 0.7823], ["O", 0.9666, 0.7695, 0.5098], ["O", 0.2977, 0.277, 0.5936], ["O", 0.316, 0.2357, 0.7251], ["O", 0.6263, 0.661, 0.4491], ["O", 0.4211, 0.2441, 0.8437], ["O", 0.5019, 0.2586, 0.9527], ["O", 0.9683, 0.4694, 0.4896], ["Si", 0.4997, 0.8769, 0.6751], ["Si", 0.8803, 0.8874, 0.9345], ["O", 0.1762, 0.8088, 0.4841], ["Si", 0.2029, 0.7924, 0.8631], ["O", 0.9378, 0.4787, 0.9671], ["Si", 0.4103, 0.5131, 0.6832], ["Si", 0.6584, 0.4583, 0.8495], ["Si", 0.7984, 0.4898, 0.5833], ["O", 0.6689, 0.1424, 0.4529], ["O", 0.9168, 0.5157, 0.6013], ["O", 0.3955, 0.3329, 0.4509], ["O", 0.5472, 0.8085, 0.8356], ["O", 0.2032, 0.2088, 0.6598], ["O", 0.3816, 0.7051, 0.7413], ["O", 0.8197, 0.5851, 0.9197], ["O", 0.3035, 0.5813, 0.5756], ["Si", 0.4609, 0.3613, 0.4898], ["O", 0.5715, 0.9069, 0.6372], ["O", 0.1098, 0.1443, 0.5509], ["O", 0.6565, 0.5542, 0.9669], ["O", 0.4095, 0.1813, 0.6472], ["O", 0.983, 0.4889, 0.8886], ["O", 0.2575, 0.1979, 0.9507], ["O", 0.236, 0.9511, 0.6938], ["Si", 0.872, 0.8535, 0.4937], ["O", 0.2265, 0.6075, 0.9664], ["O", 0.9679, 0.1212, 0.4922], ["O", 0.1239, 0.368, 0.9485], ["O", 0.8791, 0.843, 0.8203], ["Si", 0.5796, 0.8127, 0.7916], ["O", 0.3258, 0.3821, 0.9764], ["O", 0.938, 0.3949, 0.6988], ["O", 0.1743, 0.7937, 0.64], ["Si", 0.2155, 0.0684, 0.5586], ["O", 0.7318, 0.4076, 0.6854], ["O", 0.5291, 0.126, 0.8951], ["Si", 0.0589, 0.4305, 0.6861], ["O", 0.4032, 0.5715, 0.6417], ["O", 0.7417, 0.9984, 0.8425], ["O", 0.3766, 0.3434, 0.5251], ["O", 0.2506, 0.0732, 0.6037], ["O", 0.8126, 0.1838, 0.8179], ["O", 0.8495, 0.2284, 0.8933], ["O", 0.8143, 0.4495, 0.7574], ["O", 0.724, 0.5984, 0.5883], ["O", 0.4872, 0.2052, 0.5672], ["O", 0.1372, 0.347, 0.7098], ["Si", 0.6411, 0.736, 0.4883], ["O", 0.5176, 0.0761, 0.503], ["O", 0.4344, 0.3308, 0.7764], ["O", 0.3812, 0.8336, 0.6605], ["O", 0.201, 0.6026, 0.7689], ["Si", 0.9432, 0.5458, 0.9274], ["Si", 0.623, 0.1631, 0.4948], ["Si", 0.4822, 0.2742, 0.6684], ["Si", 0.4587, 0.0884, 0.547], ["Si", 0.8862, 0.3821, 0.5095], ["O", 0.8015, 0.249, 0.7283], ["Si", 0.2454, 0.3253, 0.9424], ["O", 0.3495, 0.9227, 0.4791], ["O", 0.0959, 0.6437, 0.4619], ["O", 0.3239, 0.8222, 0.8498], ["O", 0.894, 0.2499, 0.9658], ["Al", 0.3983, 0.0006, 0.7856], ["O", 0.4521, 0.4227, 0.5882], ["O", 0.127, 0.0848, 0.9029], ["O", 0.1372, 0.6688, 0.539], ["O", 0.9563, 0.2945, 0.5351], ["O", 0.0299, 0.7363, 0.7647], ["O", 0.3292, 0.0186, 0.924], ["O", 0.5113, 0.5635, 0.7078], ["O", 0.881, 0.7884, 0.9651], ["O", 0.0388, 0.6411, 0.9362], ["Si", 0.8225, 0.3826, 0.7193], ["O", 0.8096, 0.3254, 0.4782], ["Si", 0.432, 0.2325, 0.7458], ["O", 0.5036, 0.9848, 0.5706], ["Si", 0.269, 0.6402, 0.733], ["Al", 0.4487, 0.8753, 0.8613], ["O", 0.6445, 0.6573, 0.524], ["O", 0.7768, 0.2181, 0.6552], ["O", 0.1401, 0.7024, 0.8386], ["O", 0.6051, 0.1568, 0.8284], ["O", 0.8141, 0.9863, 0.9541], ["Si", 0.1758, 0.6335, 0.925], ["O", 0.214, 0.5461, 0.8932], ["O", 0.8976, 0.1007, 0.5626], ["O", 0.6967, 0.1749, 0.9456], ["Si", 0.8476, 0.9273, 0.8536], ["Si", 0.1966, 0.23, 0.7057], ["O", 0.3877, 0.8903, 0.9811], ["Al", 0.0981, 0.6927, 0.6675], ["O", 0.5688, 0.6969, 0.7688], ["O", 0.502, 0.4856, 0.4862], ["Si", 0.0422, 0.4866, 0.6075], ["Si", 0.2249, 0.9357, 0.4921], ["O", 0.2066, 0.7513, 0.9086], ["O", 0.9836, 0.5451, 0.8118], ["O", 0.5078, 0.9139, 0.7721], ["Si", 0.7973, 0.2599, 0.9345], ["O", 0.1062, 0.6086, 0.6148], ["Si", 0.4345, 0.9583, 0.9421], ["Si", 0.4951, 0.1369, 0.851], ["O", 0.1408, 0.1251, 0.7253], ["O", 0.1338, 0.9048, 0.8639], ["Si", 0.9852, 0.1651, 0.5346]]}, "definitions": "The barrier for holes is the channel's valence edge less the insulator's, and that for electrons is the insulator's conduction edge less the channel's. By our own rule, the glass's valence edge passes over one filled level for every 20 anions, which in oxides usually puts it 0.2 to 0.7 eV under the highest, and with nitrogen can put it further. Its conduction edge passes over up to as many empty levels that are spread over fewer than ten atoms.", "run_times": ["r²SCAN and HSE06 on the channel's crystal in our DFT code (8 atoms): 64 s on 16 vCPUs (AMD EPYC).", "melt, quench and vibrations of the glass with PET-MAD, 6 runs (118 atoms): 2,426 to 2,746 s each on 4 vCPUs (AMD EPYC).", "r²SCAN relaxation of the glass in our DFT code, 6 runs (118 atoms): 82 to 181 s each on 16 vCPUs (AMD EPYC, Intel Xeon).", "levels of the glass in our DFT code, once with HSE06 and twice with dielectric-dependent PBE0, 6 runs (118 atoms): 219 to 574 s each on 16 vCPUs (AMD EPYC, Intel Xeon).", "melt and quench of the insulator on the channel with PET-MAD, 10 runs (277 atoms): 656 to 2,499 s each on 16 vCPUs (AMD EPYC, Intel Xeon).", "r²SCAN relaxation of the stack in our DFT code, 10 runs (277 atoms): 519 to 1,023 s each on 16 vCPUs (Intel Xeon)."]}